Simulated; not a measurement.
{"formula": "SrCaZnSbAs", "space_group": "Cmc2_1", "property": "phonon spectrum", "method": {"name": "harmonic phonons by finite displacements in r²SCAN+rVV10", "program": "The DFT code for the forces and phonopy 4.13 for the interpolation, with our own scripts for the force constants and sums", "known_error": "In our tests of r²SCAN on insulators without moments, the highest optical frequency at Γ, without any longitudinal shift, was typically 1.3% from the measured one (91 crystals) and the entropy at 298 K 1.2% (62), with nine in ten within about 6 and 4%, but one soft polar mode was 30% too low."}, "notes": ["The force constants are from frozen waves at 6 distinct wavevectors, on a superlattice that is at least 8 Å across.", "The LO–TO splitting is from Born charges and ε∞ found by perturbation theory with r²SCAN.", "On a superlattice under 10 Å across the displacements may be off by 5% or more, since it has few of the long waves on which they rest.", "The sums over the modes are given whether or not the crystal survives to each temperature, and leave out anharmonicity and thermal expansion.", "An instability between the calculated wavevectors could be missed, as could a weak one to a uniform strain.", "The Debye temperature is that of a Debye spectrum with the same mean frequency, and can lie far from the usual one, which rests on the sound waves.", "The dispersion's lines are in the reciprocal axes of the conventional cell, and run from Γ up to the wave that doubles the primitive cell. A point with * is interpolated, which is least sure for the lowest branches, and can make a real mode imaginary. At ζ = 0 the longitudinal modes have their shift for that direction. On a superlattice under 10 Å across, a low mode with * can be off by half or more, as one was in our test of HfVGe.", "Wavevectors q are in the reciprocal axes of the conventional cell. After ≡ comes the shortest equivalent one.", "The values leave out spin–orbit coupling.", "The remaining notes are on the crystal's structure and ground state.", "Without spin–orbit coupling, a narrow gap in r²SCAN+rVV10 of a compound of Sb, Te, Hg or Tl can be too wide as well as too narrow.", "With spin–orbit coupling a gap in r²SCAN+rVV10 is usually too narrow, so it needn't be nearer the real one than the gap without."], "values": {"has_imaginary_modes": false, "highest_frequency_cm-1": 255, "optical_frequencies_at_gamma_cm-1": [67, 69, 70, 85, 91, 92, 94, 95, 108, 109, 111, 128, 130, 141, 144, 146, 155, 162, 165, 175, 179, 187, 195, 205, 211, 212, 255], "frequencies_at_zone_boundary_cm-1": {"q = (1, 0, 0) ≡ (0, 1, 0)": [35, 49, 54, 54, 69, 71, 76, 86, 91, 96, 98, 100, 105, 111, 117, 129, 142, 151, 155, 165, 166, 169, 179, 182, 190, 195, 206, 212, 222, 252], "q = (0, 0, 1/2)": [51, 51, 51, 51, 70, 70, 88, 88, 95, 95, 103, 103, 120, 120, 120, 120, 137, 137, 153, 153, 166, 166, 177, 177, 203, 203, 211, 211, 234, 234], "q = (1, 0, 1/2) ≡ (0, 1, 1/2)": [59, 59, 59, 59, 79, 79, 86, 86, 87, 87, 100, 100, 115, 115, 123, 123, 135, 135, 155, 155, 171, 171, 176, 176, 204, 204, 210, 210, 232, 232], "q = (1/2, 1/2, 0)": [62, 62, 65, 71, 80, 81, 92, 94, 96, 103, 109, 109, 123, 123, 132, 140, 142, 143, 146, 157, 158, 162, 163, 170, 185, 196, 210, 220, 232, 240], "q = (1/2, 1/2, 1/2)": [65, 65, 72, 72, 81, 81, 89, 89, 98, 98, 106, 106, 126, 126, 137, 137, 151, 151, 155, 155, 161, 161, 164, 164, 205, 205, 214, 214, 218, 218]}, "dispersion_cm-1": {"(ζ, 0, 0)": {"ζ = 0": [0, 0, 0, 67, 69, 70, 85, 91, 94, 95, 95, 108, 109, 111, 128, 130, 141, 144, 146, 155, 162, 165, 175, 187, 195, 198, 205, 211, 233, 255], "ζ = 1/2*": [61, 62, 67, 69, 74, 85, 90, 95, 100, 103, 108, 109, 115, 131, 132, 138, 143, 143, 145, 157, 158, 162, 162, 170, 185, 196, 210, 220, 232, 240], "ζ = 1": [35, 49, 54, 54, 69, 71, 76, 86, 91, 96, 98, 100, 105, 111, 117, 129, 142, 151, 155, 165, 166, 169, 179, 182, 190, 195, 206, 212, 222, 252]}, "(0, ζ, 0)": {"ζ = 0": [0, 0, 0, 67, 69, 71, 85, 91, 92, 94, 95, 108, 109, 111, 128, 140, 144, 146, 147, 155, 165, 169, 179, 186, 187, 195, 205, 212, 222, 255], "ζ = 1/2*": [22, 27, 40, 62, 66, 73, 81, 87, 92, 95, 98, 105, 109, 113, 116, 134, 143, 148, 152, 162, 165, 169, 179, 183, 189, 195, 206, 212, 222, 254], "ζ = 1": [35, 49, 54, 54, 69, 71, 76, 86, 91, 96, 98, 100, 105, 111, 117, 129, 142, 151, 155, 165, 166, 169, 179, 182, 190, 195, 206, 212, 222, 252]}, "(0, 0, ζ)": {"ζ = 0": [0, 0, 0, 67, 69, 70, 86, 92, 94, 95, 98, 109, 109, 111, 129, 130, 141, 144, 148, 162, 163, 165, 175, 179, 195, 204, 211, 212, 214, 255], "ζ = 1/4*": [28, 29, 46, 63, 68, 72, 80, 93, 94, 94, 100, 107, 111, 112, 131, 133, 134, 139, 150, 157, 163, 171, 173, 179, 197, 207, 210, 212, 220, 249], "ζ = 1/2": [51, 51, 51, 51, 70, 70, 88, 88, 95, 95, 103, 103, 120, 120, 120, 120, 137, 137, 153, 153, 166, 166, 177, 177, 203, 203, 211, 211, 234, 234]}}, "density_of_states": {"bin_width_cm-1": 20, "percent_of_modes": [0, 1, 4, 12, 15, 11, 12, 12, 10, 5, 10, 5, 1]}, "mean_frequency_cm-1": 134, "mean_frequency_by_element_cm-1": {"Sr": 102, "Ca": 186, "Zn": 128, "Sb": 110, "As": 143}, "debye_temperature_of_the_mean_frequency_K": 257, "widest_gap_cm-1": 0, "zero_point_energy_meV_per_atom": 24.9, "vibrational_free_energy_meV_per_atom": {"50 K": 24, "100 K": 19, "200 K": -4, "298 K": -39, "600 K": -189, "1000 K": -449}, "vibrational_entropy_J_per_K_mol_atoms": {"50 K": 4.9, "100 K": 14.7, "200 K": 29.2, "298 K": 38.6, "600 K": 55.6, "1000 K": 68.3}, "isochoric_heat_capacity_J_per_K_mol_atoms": {"50 K": 9.7, "100 K": 18.2, "200 K": 22.9, "298 K": 24.0, "600 K": 24.7, "1000 K": 24.9}, "isochoric_specific_heat_at_298_K_J_per_g_K": 0.308, "mean_on_site_force_constant_N_per_m": {"Sr": 58, "Ca": 87, "Zn": 74, "Sb": 101, "As": 98}, "rms_displacement_along_one_axis_at_298_K_Å": {"Sr": 0.108, "Ca": 0.096, "Zn": 0.113, "Sb": 0.094, "As": 0.088}, "rms_displacement_along_one_axis_at_0_K_Å": {"Sr": 0.046, "Ca": 0.051, "Zn": 0.05, "Sb": 0.039, "As": 0.042}, "rms_displacement_by_axis_at_298_K_Å": {"Sr": {"a": 0.106, "b": 0.097, "c": 0.119}, "Ca": {"a": 0.098, "b": 0.102, "c": 0.088}, "Zn": {"a": 0.093, "b": 0.119, "c": 0.124}, "Sb": {"a": 0.089, "b": 0.087, "c": 0.104}, "As": {"a": 0.083, "b": 0.093, "c": 0.087}}}, "structure": {"cell": {"a": 4.406, "b": 17.424, "c": 6.981}, "sites": [["Sr", "4a", 0, 0.1928, 0], ["Ca", "4a", 0, 0.0167, 0.2731], ["Zn", "4a", 0, 0.4113, 0.1219], ["Sb", "4a", 0, 0.165, 0.516], ["As", "4a", 0, 0.4427, 0.4902]], "relaxed_in": "r²SCAN+rVV10", "starting_structure": "a calculated one from the Open Quantum Materials Database"}, "ground_state": {"method": "r²SCAN+rVV10", "program": "dft", "energy_above_hull_meV_per_atom": 0, "magnetic_order": "none"}, "notes_on_the_results": {"notes": ["The optical frequencies at Γ are without the shift of the longitudinal modes, which takes none above the highest.", "The zone's boundary is listed only where a wave doubles the cell. The softest mode there has 30% of its kinetic energy on Sb, 25% on Zn, 24% on As and 12% on Ca, and moves the atoms mostly along c.", "The spectrum has no gap wider than 6 cm⁻¹."]}, "run_times": {"this_property": ["r²SCAN+rVV10 single point, 81 runs: from 15 s (10 atoms, 256 k-points) to 66 s (20 atoms, 128 k-points) on 16 vCPUs, summing to 58 min.", "r²SCAN DFPT permittivity and Born charges with their ground state (10 atoms, 120 k-points, 420-point k-mesh for the density and further k-points of its own for the field's response): 81 s on 16 vCPUs (AMD EPYC).", "phonopy, phonon spectrum and thermal properties from given force constants (10 atoms): 3 s on 4 vCPUs (AMD EPYC).", "phonopy, phonon density of states from given force constants (10 atoms): 4 s on 4 vCPUs (AMD EPYC).", "phonopy, phonon dispersion from given force constants (10 atoms): 2 s on 4 vCPUs (AMD EPYC).", "Together these used 16 vCPU-hours."]}}